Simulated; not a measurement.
{"formula": "InGa3N4", "space_group": "Cm", "property": "electronic permittivity and Born charges", "method": {"name": "HSE06 perturbation theory, with the ions held, on the structure from r²SCAN", "program": "dft", "known_error": "In our tests of HSE06 on 19 crystals without moments, the electronic permittivity was typically 2% from the measured one, and at worst 35% too low."}, "notes": ["Those differ slightly, which adds to the error of any difference between the runs, and can by itself fail a check.", "The indices and the reflectance, at normal incidence, hold well below the gap and above the vibrations, and the polarisability is by Clausius and Mossotti's relation. A single permittivity is a mean over directions, and the single index and the reflectance follow from the mean electronic permittivity. The principal indices are listed lowest first, and the birefringence is their spread.", "Tensors have x along a and y in the plane of a and b, and a Born tensor is that of the atom at its site's listed position, with a row for each direction of the field. An element's sites are numbered in the structure's order.", "The structure's stability wasn't tested in HSE06.", "The remaining notes are on the crystal's structure and ground state.", "The gap in r²SCAN is typically 20 to 30% too narrow, by our tests."], "caution": "Some of these results are doubtful; see the notes after them.", "values": {"electronic_permittivity": 5.58, "refractive_index": 2.36, "principal_refractive_indices": [2.343, 2.352, 2.39], "birefringence": 0.047, "reflectance_below_the_gap": 0.164, "electronic_polarisability_Å3_per_formula_unit": 14.3, "electronic_permittivity_tensor": [[5.64, 0, 0.09], [0, 5.49, 0], [0.09, 0, 5.6]], "born_charges_e": [{"site": "In", "mean": 2.77, "tensor": [[2.82, 0, 0.03], [0, 2.72, 0], [0.06, 0, 2.77]]}, {"site": "Ga1", "mean": 2.76, "tensor": [[2.9, 0, 0.02], [0, 2.68, 0], [0.04, 0, 2.7]]}, {"site": "Ga2", "mean": 2.74, "tensor": [[2.81, 0, 0.08], [0, 2.72, 0], [0.04, 0, 2.7]]}, {"site": "Ga3", "mean": 2.74, "tensor": [[2.73, 0, 0.09], [0, 2.71, 0], [0.09, 0, 2.77]]}, {"site": "N1", "mean": -2.74, "tensor": [[-2.73, 0, 0.04], [0, -2.76, 0], [0.07, 0, -2.74]]}, {"site": "N2", "mean": -2.75, "tensor": [[-2.98, 0, -0.02], [0, -2.58, 0], [-0.04, 0, -2.69]]}, {"site": "N3", "mean": -2.74, "tensor": [[-2.77, 0, -0.05], [0, -2.7, 0], [-0.1, 0, -2.76]]}, {"site": "N4", "mean": -2.77, "tensor": [[-2.78, 0, -0.19], [0, -2.79, 0], [-0.16, 0, -2.74]]}]}, "structure": {"cell": {"a": 12.063, "b": 3.266, "c": 5.681, "beta": 117.8}, "sites": [["In", "2a", 0, 0, 0], ["Ga", "2a", 0.2459, 0, 0.5812], ["Ga", "2a", 0.4981, 0, 0.5038], ["Ga", "2a", 0.7542, 0, 0.0913], ["N", "2a", 0.1994, 0, 0.1997], ["N", "2a", 0.4265, 0, 0.7427], ["N", "2a", 0.6864, 0, 0.6925], ["N", "2a", 0.9374, 0, 0.2919]], "relaxed_in": "r²SCAN", "starting_structure": "an ordered model of a disordered alloy, made by putting other elements into a structure from the Materials Project or the Crystallography Open Database and relaxing it with the learned potential PET-OMat"}, "ground_state": {"method": "r²SCAN", "program": "dft", "energy_above_hull_meV_per_atom": 55, "magnetic_order": "none"}, "notes_on_the_results": {"notes": ["The field's k-mesh was a little too coarse. So HSE06's response is corrected by two thirds of the change that r²SCAN shows from that mesh to a converged one, since HSE06's electronic permittivity changed by about that share in our tests. Uncorrected, the mean electronic permittivity is 5.48.", "Where the gap without exact exchange is narrow or closed, as it is here, HSE06's electronic permittivity can be far off."]}, "run_times": {"this_property": ["HSE06 single point (8 atoms, 80 k-points): 17 s on 16 vCPUs (AMD EPYC).", "HSE06 DFPT permittivity and Born charges with their ground state (8 atoms, 80 k-points): 7.3 min on 16 vCPUs (AMD EPYC).", "r²SCAN DFPT permittivity and Born charges with their ground state (8 atoms, 80 k-points): 28 s on 16 vCPUs (AMD EPYC).", "r²SCAN DFPT permittivity and Born charges with their ground state (8 atoms, 240 k-points, 1,080-point k-mesh for the density and further k-points of its own for the field's response): 42 s on 16 vCPUs (AMD EPYC).", "Together these used 2.3 vCPU-hours."]}}